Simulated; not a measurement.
{"material": "amorphous Sn₄₉In₂₉Zn₂₂ oxide", "family": "amorphous oxide semiconductors", "design": {"base": "Sn", "second": "Zn", "second_percent": 22, "third": "In", "third_percent": 29, "fourth": null, "fourth_percent": 0}, "nominal_atomic_percent": {"In": 11.01, "O": 62.05, "Sn": 18.6, "Zn": 8.35}, "method": "One cell of this glass, which learned potentials quenched from the melt and DFT then relaxed. One cell's values scatter about the glass's. Springs kept the hot anions from pairing. So fast a quench leaves more disorder than a real glass has, and the composition may really crystallise or unmix. VASP then calculated the cells in r²SCAN+rVV10 at one k-point, without spin. A cell counts as relaxed if no force is over 0.15 eV/Å. A learned potential proposes how the ions follow a strain or a field, and directions in which it slides are pinned. That can leave one cell's modulus a fifth too high. The moduli are Voigt's averages, an upper bound. Neighbours are counted within 1.32 times the cation's usual distance to its three nearest anions, and their means are over the cations. The mean bond length averages each kind of bond's median. The formation energy is from the elements' crystals and molecules, whose runs had their own cutoff and k-meshes, with no correction. The electrons' responses are plain r²SCAN's. ε∞ is from our DFT code, by perturbation theory on a 3×3×3 mesh, with the cells as VASP had relaxed them. The ions' part of κ is VASP's, with Born charges from a finite field at one k-point. The spectrum is VASP's, of independent electrons on a 3×3×3 mesh, with the empty bands raised by HSE06's shift. Tauc's line is fitted where α is 30,000 to 200,000 per cm, and no gap is given where it ends well below the cells' lowest transitions. The index is at 633 nm, from our DFT code's ε∞, with that spectrum's dispersion.", "check_against_measurements": {"summary": "Against measurements on dense films and bulk glasses of oxides and oxynitrides, this method's mean error, and its root-mean-square error in a change, were: density 1% low and 5% (45 cases); Young's modulus 18% low and 21% (29 cases); index 1% high and 3% (34 cases); dielectric constant κ 3% low and 37% (76 cases); Tauc gap 13% low and 23% (31 cases, and 1 with no value). Over amorphous materials of all sorts, they were 1% high and 2% for 50 bond lengths, and 1% high and 13% for 53 coordination numbers. No formation energy or thermal conductivity was compared. Those cases had ε∞ from VASP's finite field at one k-point, so the index and κ with our DFT code's ε∞ haven't been compared with measurements.", "properties": {"density": {"bar": "met", "least_change_taken_as_resolved": "12%"}, "Young's modulus": {"bar": "missed, with an error in a change of 21% (23% among films), against a bar of 11% and 64% for predicting no change", "least_change_taken_as_resolved": "26%"}, "refractive index": {"bar": "missed, with an error in a change of 4.1% among films, against a bar of 3.5% and 19% for predicting no change", "least_change_taken_as_resolved": "7%"}, "dielectric constant κ": {"bar": "missed, with an error in a change of 37% (45% among films), against a bar of 15% and 90% for predicting no change", "least_change_taken_as_resolved": "57%"}, "mean bond length": {"bar": "missed, with an error in a change of 2.7% among films, against a bar of 2% and 22% for predicting no change", "least_change_taken_as_resolved": "4%"}, "mean coordination number": {"bar": "missed, with an error in a change of 13% (15% among films), against a bar of 10% and 69% for predicting no change", "least_change_taken_as_resolved": "17%"}}}, "atoms_in_the_cell": {"In": 12, "O": 64, "Sn": 19, "Zn": 8}, "density_g_per_cm3": 6.632, "youngs_modulus_gpa": 129.785, "mean_coordination": 5.59, "mean_bond_length_angstrom": 2.084, "formation_energy_ev_per_atom": -1.748, "static_dielectric_constant": 16.734, "refractive_index": 2.162, "bulk_modulus_gpa": 122.389, "shear_modulus_gpa": 49.04, "electronic_dielectric_constant": 4.395, "hse06_gap_between_levels_at_gamma_ev": 2.071, "failures": [], "structure_from_the_learned_potential": {"cubic_cell_side_angstrom": 10.922, "positions_angstrom": {"In": [[8.465, 6.714, 2.755], [3.808, 1.666, 7.978], [5.175, 7.211, 2.677], [4.249, 3.246, 2.235], [2.12, 3.918, 10.871], [4.307, 5.111, 8.177], [6.554, 5.124, 5.063], [6.511, 10.475, 8.489], [3.149, 6.89, 5.753], [5.322, 0.231, 2.383], [2.23, 9.286, 3.684], [9.483, 3.416, 4.777]], "O": [[5.84, 3.104, 5.247], [10.467, 10.897, 1.22], [5.078, 3.253, 8.471], [3.042, 5.757, 9.837], [0.521, 7.752, 7.961], [1.981, 5.532, 4.51], [9.164, 8.865, 7.016], [5.678, 9.178, 1.979], [8.54, 5.456, 1.1], [6.026, 2.2, 1.7], [3.965, 3.149, 0.175], [5.635, 4.849, 2.839], [6.087, 0.096, 4.279], [8.6, 9.792, 4.657], [7.25, 1.536, 9.563], [7.55, 0.051, 1.429], [2.762, 8.392, 9.759], [10.717, 2.352, 7.472], [3.353, 8.594, 6.977], [8.981, 2.847, 1.539], [8.378, 1.686, 4.392], [8.851, 8.441, 1.615], [0.532, 2.77, 4.738], [8.097, 4.619, 3.723], [3.508, 1.042, 1.974], [4.705, 0.707, 9.674], [6.537, 7.148, 0.607], [7.671, 6.294, 6.475], [8.295, 4.317, 9.078], [8.164, 9.681, 9.784], [5.368, 0.659, 6.951], [6.328, 9.086, 6.718], [5.559, 9.198, 10.055], [1.892, 2.941, 8.993], [3.195, 10.671, 5.044], [9.912, 1.783, 9.861], [4.695, 5.418, 6.025], [1.022, 2.757, 1.558], [1.859, 9.545, 1.602], [6.473, 4.175, 0.128], [10.853, 8.045, 10.507], [3.755, 7.154, 1.211], [3.066, 2.799, 3.957], [0.01, 10.228, 8.556], [5.673, 6.313, 9.175], [8.125, 0.796, 7.116], [1.077, 0.275, 3.487], [2.722, 4.728, 1.997], [3.833, 7.97, 4.08], [0.019, 5.164, 8.641], [1.263, 8.151, 5.311], [10.638, 4.904, 3.173], [0.761, 5.518, 0.31], [8.441, 3.609, 6.653], [9.36, 7.229, 4.521], [0.641, 7.509, 2.666], [2.414, 5.453, 7.28], [10.578, 5.107, 6.045], [8.686, 6.868, 9.063], [2.595, 2.612, 6.483], [1.84, 0.668, 10.558], [2.379, 0.14, 8.086], [0.573, 10.86, 6.08], [6.781, 7.169, 4.046]], "Sn": [[7.304, 3.818, 1.984], [4.477, 7.489, 10.33], [0.245, 6.538, 4.537], [9.689, 8.672, 8.91], [10.82, 8.945, 1.368], [5.634, 2.45, 10.325], [1.254, 6.715, 9.519], [6.775, 1.398, 5.618], [7.142, 9.151, 0.573], [8.69, 2.395, 8.35], [9.132, 5.439, 7.576], [1.511, 0.722, 1.584], [7.406, 5.776, 10.258], [1.066, 3.967, 7.327], [1.822, 1.212, 5.081], [1.458, 3.895, 3.307], [7.814, 8.216, 5.657], [1.501, 9.386, 7.153], [0.7, 1.152, 8.983]], "Zn": [[10.225, 4.339, 1.175], [2.012, 6.516, 1.663], [3.987, 3.639, 5.452], [3.204, 10.304, 9.949], [9.583, 10.633, 6.109], [4.709, 9.823, 5.926], [8.121, 0.021, 3.28], [8.986, 1.144, 0.554]]}}, "structure_relaxed_by_dft": {"cubic_cell_side_angstrom": 10.906, "positions_angstrom": {"In": [[8.46, 6.692, 2.757], [3.81, 1.65, 7.965], [5.167, 7.18, 2.676], [4.245, 3.236, 2.246], [2.127, 3.913, 10.856], [4.311, 5.103, 8.158], [6.551, 5.111, 5.064], [6.502, 10.446, 8.474], [3.154, 6.881, 5.748], [5.318, 0.221, 2.392], [2.223, 9.273, 3.68], [9.462, 3.401, 4.761]], "O": [[5.83, 3.089, 5.22], [10.43, 10.882, 1.228], [5.074, 3.246, 8.463], [3.052, 5.741, 9.817], [0.522, 7.739, 7.945], [1.979, 5.518, 4.516], [9.154, 8.847, 6.999], [5.667, 9.15, 1.985], [8.531, 5.448, 1.089], [6.024, 2.19, 1.717], [3.963, 3.133, 0.189], [5.628, 4.853, 2.829], [6.01, 0.062, 4.312], [8.561, 9.805, 4.654], [7.246, 1.531, 9.541], [7.527, 0.052, 1.409], [2.741, 8.367, 9.746], [10.702, 2.355, 7.449], [3.368, 8.575, 6.978], [8.973, 2.838, 1.525], [8.335, 1.694, 4.33], [8.827, 8.427, 1.621], [0.523, 2.774, 4.728], [8.087, 4.612, 3.718], [3.494, 1.03, 1.997], [4.704, 0.698, 9.675], [6.525, 7.125, 0.608], [7.662, 6.287, 6.469], [8.282, 4.308, 9.054], [8.146, 9.659, 9.771], [5.376, 0.665, 6.953], [6.322, 9.065, 6.725], [5.539, 9.176, 10.039], [1.892, 2.945, 8.979], [3.167, 10.645, 5.056], [9.903, 1.791, 9.84], [4.693, 5.404, 6.017], [1.018, 2.761, 1.56], [1.854, 9.533, 1.591], [6.471, 4.162, 0.12], [10.831, 8.038, 10.493], [3.743, 7.155, 1.21], [3.053, 2.786, 3.957], [0.006, 10.22, 8.553], [5.679, 6.304, 9.148], [8.126, 0.801, 7.092], [1.055, 0.277, 3.486], [2.726, 4.73, 2.002], [3.824, 7.955, 4.071], [0.02, 5.155, 8.633], [1.262, 8.144, 5.312], [10.619, 4.916, 3.164], [0.768, 5.519, 0.308], [8.417, 3.606, 6.63], [9.345, 7.239, 4.516], [0.634, 7.509, 2.679], [2.409, 5.461, 7.275], [10.565, 5.111, 6.038], [8.68, 6.86, 9.054], [2.585, 2.615, 6.479], [1.835, 0.677, 10.548], [2.378, 0.14, 8.079], [0.575, 10.85, 6.08], [6.772, 7.154, 4.047]], "Sn": [[7.301, 3.809, 1.977], [4.466, 7.464, 10.31], [0.243, 6.535, 4.542], [9.674, 8.665, 8.892], [10.793, 8.93, 1.368], [5.627, 2.439, 10.312], [1.254, 6.708, 9.503], [6.765, 1.379, 5.593], [7.124, 9.127, 0.573], [8.679, 2.393, 8.328], [9.122, 5.44, 7.562], [1.497, 0.726, 1.585], [7.402, 5.766, 10.238], [1.068, 3.968, 7.312], [1.814, 1.218, 5.074], [1.454, 3.9, 3.305], [7.798, 8.209, 5.644], [1.516, 9.371, 7.138], [0.704, 1.156, 8.966]], "Zn": [[10.22, 4.329, 1.153], [2.007, 6.52, 1.673], [3.981, 3.632, 5.446], [3.198, 10.282, 9.952], [9.576, 10.618, 6.105], [4.728, 9.816, 5.878], [8.172, 0.025, 3.229], [8.954, 1.144, 0.525]]}}, "run_times": ["r²SCAN response to a field in our DFT code, 4 runs (97 to 103 atoms): 28 to 45 s each on one H100."]}